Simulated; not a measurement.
{"formula": "Y6AgAu5", "space_group": "Cmmm", "property": "electric field gradients and quadrupole couplings", "method": {"name": "r²SCAN", "program": "dft", "known_error": "In our tests on 74 crystals, 83 quadrupole couplings of various elements lay typically 10% from the measured ones, and within 25% four times in five, though small ones can be far off."}, "notes": ["Spin–orbit coupling is left out, which can move the gradients at and beside Au. In our tests it moved some heavy elements' by next to nothing, and Bi's in Bi₂Se₃ by over half."], "caution": "Some of these results are doubtful; see the notes after them.", "structure": {"cell": {"a": 5.065, "b": 15.259, "c": 7.185}, "sites": [["Y", "4k", 0, 0, 0.2547], ["Y", "8n", 0, 0.3318, 0.2501], ["Ag", "2b", 0.5, 0, 0], ["Au", "2c", 0.5, 0, 0.5], ["Au", "4i", 0, 0.1586, 0], ["Au", "4j", 0, 0.1685, 0.5]], "relaxed_in": "r²SCAN", "starting_structure": "a calculated one from the Alexandria database"}, "values": {"sites": null}, "ground_state": {"method": "r²SCAN", "program": "dft", "energy_above_hull_meV_per_atom": 28, "magnetic_order": "none"}, "notes_on_the_results": {"notes": ["The gradients are for atoms at rest. Vzz is the tensor's principal value of largest size, in 10²¹ V/m², and η its asymmetry. C_Q is the size of eQVzz/h, for ¹⁹⁷Au, which has spin 3/2 and Q = +547 mb (Stone, IAEA, INDC(NDS)-0833, 2021). A site's number counts its element's sites in the structure's order. None is given as a value, since a gradient at Au didn't settle.", "At Au1, Vzz = −6.34 along c and η = 0.32, so ¹⁹⁷Au has C_Q = 83.8 MHz and its NQR line at 42.6 MHz. A coarser mesh of k-points changes it by 7%.", "At Au2, Vzz = −2.87 along a and η = 0.67, so ¹⁹⁷Au has C_Q = 38.0 MHz and its NQR line at 20.4 MHz. A coarser mesh of k-points changes it by 10%.", "The gradient at Au3 didn't settle, since its Vzz of about −0.15 changes by 0.33 on a coarser mesh of k-points.", "By Löwdin's projections, Au1's d orbitals hold 9.60 electrons, and dxy + dx²−y² − (dxz + dyz)/2 − dz² is 0.00, with z along the axis of Vzz; Au2's d orbitals hold 9.59 electrons, and dxy + dx²−y² − (dxz + dyz)/2 − dz² is 0.00, with z along the axis of Vzz. These counts move charge from anions to cations, so they compare only between sites with like neighbours, and to about 0.03 electron. A positive imbalance makes Vzz more positive, but uneven p orbitals, which aren't counted, often outweigh it.", "Vzz at other sites: Y1 −0.91 (with η = 0.99, so of unsure sign), Y2 +1.04, Ag −1.00. Vzz at Y1 is unsure, since it changes much with the k-points.", "At another element's site that isn't called unsure, a coarser mesh of k-points may change the gradient by up to a quarter, or by 0.04 × 10²¹ V/m² where it is small."]}, "run_times": {"this_property": ["r²SCAN single point with electric field gradients, 2 runs (12 atoms, 800 eV cutoff): 31 s (320 k-points) and 48 s (648 k-points) on 16 vCPUs (AMD EPYC).", "r²SCAN single point (12 atoms, 320 k-points): 15 s on 16 vCPUs (AMD EPYC).", "Together these used 25 vCPU-minutes."]}}